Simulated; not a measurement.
{"series": "Wet etching by water, with 1 further water molecule: Ge(GeH₃)–GeH₃, with H or OH on the centre", "what_changes": "the number of OH groups on the centre", "about": "These values are gathered from the members' own records, and the series may have further members that aren't given here. A pair of members is compared in the methods that have both. The methods disagree on it if two put it in opposite orders, each by more than any stated margin, and it's otherwise too close to tell if one is within that margin. Signs are counted likewise. A percentage is null where the mean size is within the margin. Agreement between methods doesn't show that they're right.", "quantities": [{"quantity": "the free-energy barrier at 25 °C, in kJ/mol, as the largest rise from the separate reactants, their complex or an intermediate", "methods_and_checks": ["Each cluster is a free molecule, whose name gives the bond that breaks after a dash, or as atoms 1 and 2 of its SMILES, and one step's rate isn't a film's etch rate. The functionals' values are def2-TZVPD single points by PySCF 2.15.1, in SMD water unless another continuum is named, on B3LYP-D4's structures, which a learned potential proposed, and with B3LYP-D4's vibrations. Any CCSD(T) is Psi4 1.11's DLPNO, with MP2's correction to the basis limit and ωB97M-V's solvation. The separate reactants are the cluster alone, and the etchant with its waters, each at 1 mol/L but for water, which is pure. Every method's barrier is along the path whose top is the lowest found by ωB97M-V, though it may start from a minimum beside that path, and every method's highest free energy is on that same path, which needn't be the lowest by the other methods. These calculations missed their check against measurements. ωB97M-V's barriers are 13 kJ/mol (17%) off on average for molecules in water, and order 49 of 53 clearly different pairs rightly, but its differences are about as far off as the measured ones are large. Against films' etch rates it's 27 kJ/mol (30%) off for Si, Ge and their compounds, and 44 (54%) too low for metals' oxides. It orders only 24 of 35 clear pairs of films rightly, and wrongly makes nitride faster than silica in dilute HF, and Ge slower than Si in H₂O₂."], "members": [{"member": "GeH₂(GeH₃)–GeH₃", "note": "Direct. Its record lists a doubt.", "ωB97M-V": 191.4, "PBE0-D3(BJ)": 186.7, "r²SCAN-D4": 183.2, "LC-ωPBE-D3(BJ)": 209.0, "ωB97M-V in C-PCM": 192.0}, {"member": "Ge(GeH₃)(OH)₂–GeH₃", "note": "Direct.", "ωB97M-V": 153.3, "PBE0-D3(BJ)": 152.0, "r²SCAN-D4": 146.0, "LC-ωPBE-D3(BJ)": 169.6, "ωB97M-V in C-PCM": 153.2}], "agreement": {"margin": 4.0, "all methods": {"on_each_member's_sign": {"agree": 2, "disagree": 0}, "on_each_pair's_order": {"agree": 1, "disagree": 0}}, "PBE0-D3(BJ) against ωB97M-V": {"on_each_member's_sign": {"agree": 2, "disagree": 0}, "on_each_pair's_order": {"agree": 1, "disagree": 0}, "mean_difference": -3.0, "mean_absolute_difference_as_percent_of_the_mean_size": 1.7, "mean_absolute_difference_in_changes_between_members_as_percent_of_their_mean_size": 8.9}, "r²SCAN-D4 against ωB97M-V": {"on_each_member's_sign": {"agree": 2, "disagree": 0}, "on_each_pair's_order": {"agree": 1, "disagree": 0}, "mean_difference": -7.75, "mean_absolute_difference_as_percent_of_the_mean_size": 4.5, "mean_absolute_difference_in_changes_between_members_as_percent_of_their_mean_size": 2.4}, "LC-ωPBE-D3(BJ) against ωB97M-V": {"on_each_member's_sign": {"agree": 2, "disagree": 0}, "on_each_pair's_order": {"agree": 1, "disagree": 0}, "mean_difference": 16.9, "mean_absolute_difference_as_percent_of_the_mean_size": 9.8, "mean_absolute_difference_in_changes_between_members_as_percent_of_their_mean_size": 3.4}, "ωB97M-V in C-PCM against ωB97M-V": {"on_each_member's_sign": {"agree": 2, "disagree": 0}, "on_each_pair's_order": {"agree": 1, "disagree": 0}, "mean_difference": 0.25, "mean_absolute_difference_as_percent_of_the_mean_size": 0.2, "mean_absolute_difference_in_changes_between_members_as_percent_of_their_mean_size": 1.8}}}, {"quantity": "the path's highest free energy above the separate reactants at 25 °C, in kJ/mol", "methods_and_checks": ["Each cluster is a free molecule, whose name gives the bond that breaks after a dash, or as atoms 1 and 2 of its SMILES, and one step's rate isn't a film's etch rate. The functionals' values are def2-TZVPD single points by PySCF 2.15.1, in SMD water unless another continuum is named, on B3LYP-D4's structures, which a learned potential proposed, and with B3LYP-D4's vibrations. Any CCSD(T) is Psi4 1.11's DLPNO, with MP2's correction to the basis limit and ωB97M-V's solvation. The separate reactants are the cluster alone, and the etchant with its waters, each at 1 mol/L but for water, which is pure. Every method's barrier is along the path whose top is the lowest found by ωB97M-V, though it may start from a minimum beside that path, and every method's highest free energy is on that same path, which needn't be the lowest by the other methods. These calculations missed their check against measurements. ωB97M-V's barriers are 13 kJ/mol (17%) off on average for molecules in water, and order 49 of 53 clearly different pairs rightly, but its differences are about as far off as the measured ones are large. Against films' etch rates it's 27 kJ/mol (30%) off for Si, Ge and their compounds, and 44 (54%) too low for metals' oxides. It orders only 24 of 35 clear pairs of films rightly, and wrongly makes nitride faster than silica in dilute HF, and Ge slower than Si in H₂O₂."], "members": [{"member": "GeH₂(GeH₃)–GeH₃", "ωB97M-V": 191.4, "PBE0-D3(BJ)": 186.7, "r²SCAN-D4": 183.2, "LC-ωPBE-D3(BJ)": 209.0, "ωB97M-V in C-PCM": 192.0}, {"member": "Ge(GeH₃)(OH)₂–GeH₃", "ωB97M-V": 153.3, "PBE0-D3(BJ)": 152.0, "r²SCAN-D4": 146.0, "LC-ωPBE-D3(BJ)": 169.6, "ωB97M-V in C-PCM": 153.2}], "agreement": {"margin": 4.0, "all methods": {"on_each_member's_sign": {"agree": 2, "disagree": 0}, "on_each_pair's_order": {"agree": 1, "disagree": 0}}, "PBE0-D3(BJ) against ωB97M-V": {"on_each_member's_sign": {"agree": 2, "disagree": 0}, "on_each_pair's_order": {"agree": 1, "disagree": 0}, "mean_difference": -3.0, "mean_absolute_difference_as_percent_of_the_mean_size": 1.7, "mean_absolute_difference_in_changes_between_members_as_percent_of_their_mean_size": 8.9}, "r²SCAN-D4 against ωB97M-V": {"on_each_member's_sign": {"agree": 2, "disagree": 0}, "on_each_pair's_order": {"agree": 1, "disagree": 0}, "mean_difference": -7.75, "mean_absolute_difference_as_percent_of_the_mean_size": 4.5, "mean_absolute_difference_in_changes_between_members_as_percent_of_their_mean_size": 2.4}, "LC-ωPBE-D3(BJ) against ωB97M-V": {"on_each_member's_sign": {"agree": 2, "disagree": 0}, "on_each_pair's_order": {"agree": 1, "disagree": 0}, "mean_difference": 16.9, "mean_absolute_difference_as_percent_of_the_mean_size": 9.8, "mean_absolute_difference_in_changes_between_members_as_percent_of_their_mean_size": 3.4}, "ωB97M-V in C-PCM against ωB97M-V": {"on_each_member's_sign": {"agree": 2, "disagree": 0}, "on_each_pair's_order": {"agree": 1, "disagree": 0}, "mean_difference": 0.25, "mean_absolute_difference_as_percent_of_the_mean_size": 0.2, "mean_absolute_difference_in_changes_between_members_as_percent_of_their_mean_size": 1.8}}}, {"quantity": "the free energy of the whole reaction with the neutral reagent, between separate molecules with no explicit water at 25 °C, in kJ/mol", "methods_and_checks": ["Each cluster is a free molecule, whose name gives the bond that breaks after a dash, or as atoms 1 and 2 of its SMILES, and one step's rate isn't a film's etch rate. The functionals' values are def2-TZVPD single points by PySCF 2.15.1, in SMD water unless another continuum is named, on B3LYP-D4's structures, which a learned potential proposed, and with B3LYP-D4's vibrations. Any CCSD(T) is Psi4 1.11's DLPNO, with MP2's correction to the basis limit and ωB97M-V's solvation. The separate reactants are the cluster alone, and the etchant with its waters, each at 1 mol/L but for water, which is pure.", "Against eight measured equilibria, ωB97M-V's net reactions are 28 kJ/mol (109%) too favourable for the four in which HF replaces a borate's OH, and 6 (47%) off on average for the rest."], "members": [{"member": "GeH₂(GeH₃)–GeH₃", "ωB97M-V": 8.3, "PBE0-D3(BJ)": 20.3, "r²SCAN-D4": 10.3, "LC-ωPBE-D3(BJ)": 12.8, "CCSD(T)": 15.0, "ωB97M-V in C-PCM": 9.5}, {"member": "Ge(GeH₃)(OH)₂–GeH₃", "ωB97M-V": -26.6, "PBE0-D3(BJ)": -15.2, "r²SCAN-D4": -27.3, "LC-ωPBE-D3(BJ)": -22.6, "CCSD(T)": -22.3, "ωB97M-V in C-PCM": -28.3}], "agreement": {"margin": 4.0, "all methods": {"on_each_member's_sign": {"agree": 2, "disagree": 0}, "on_each_pair's_order": {"agree": 1, "disagree": 0}}, "PBE0-D3(BJ) against ωB97M-V": {"on_each_member's_sign": {"agree": 2, "disagree": 0}, "on_each_pair's_order": {"agree": 1, "disagree": 0}, "mean_difference": 11.7, "mean_absolute_difference_as_percent_of_the_mean_size": 67.0, "mean_absolute_difference_in_changes_between_members_as_percent_of_their_mean_size": 1.7}, "r²SCAN-D4 against ωB97M-V": {"on_each_member's_sign": {"agree": 2, "disagree": 0}, "on_each_pair's_order": {"agree": 1, "disagree": 0}, "mean_difference": 0.65, "mean_absolute_difference_as_percent_of_the_mean_size": 7.7, "mean_absolute_difference_in_changes_between_members_as_percent_of_their_mean_size": 7.7}, "LC-ωPBE-D3(BJ) against ωB97M-V": {"on_each_member's_sign": {"agree": 2, "disagree": 0}, "on_each_pair's_order": {"agree": 1, "disagree": 0}, "mean_difference": 4.25, "mean_absolute_difference_as_percent_of_the_mean_size": 24.4, "mean_absolute_difference_in_changes_between_members_as_percent_of_their_mean_size": 1.4}, "CCSD(T) against ωB97M-V": {"on_each_member's_sign": {"agree": 2, "disagree": 0}, "on_each_pair's_order": {"agree": 1, "disagree": 0}, "mean_difference": 5.5, "mean_absolute_difference_as_percent_of_the_mean_size": 31.5, "mean_absolute_difference_in_changes_between_members_as_percent_of_their_mean_size": 6.9}, "ωB97M-V in C-PCM against ωB97M-V": {"on_each_member's_sign": {"agree": 2, "disagree": 0}, "on_each_pair's_order": {"agree": 1, "disagree": 0}, "mean_difference": -0.25, "mean_absolute_difference_as_percent_of_the_mean_size": 8.3, "mean_absolute_difference_in_changes_between_members_as_percent_of_their_mean_size": 8.3}}}]}